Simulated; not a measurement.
{"formula": "TaVCo2Sn2", "space_group": "Pm", "property": "refractive index and optical absorption", "method": {"name": "r²SCAN by independent particles, moved to HSE06's gap, without excitons, local fields, phonons or spin–orbit coupling", "program": "dft", "known_error": "In our tests on 54 crystals with direct gaps over 1.2 eV, it missed the refractive index measured below the gap by 3% on average, while Abbe numbers were about a quarter too high, and absorption near the edge was often only half the measured."}, "notes": ["The onsets share the error of HSE06's gap. In our tests on eight compounds of Cr, Fe, Co or Ni without moments, HSE06's gap was always wider than the measured one, by 0.5 to 2.3 eV, about as much as it lay above plain r²SCAN's.", "Coordinates of k are in the reciprocal axes of the conventional cell.", "The remaining notes are on the crystal's structure and ground state.", "r²SCAN puts the magnetic metals Cr, Fe and Co too low in energy beside many of their compounds, so one that has been made can seem unstable, most of all where that element is among its competing phases.", "In an intermetallic compound, boride, carbide or silicide of a transition metal, the gap in r²SCAN can be too wide as well as too narrow."], "values": {"refractive_index_at_long_wavelengths": 4.63, "electronic_permittivity": 21.4, "refractive_index_at_589_nm": 7.1, "refractive_index_at_589_nm_by_polarisation": {"along b": 6.87, "at 12° from c": 7.19, "at 31° from a": 7.23}, "birefringence_at_long_wavelengths": 0.024, "birefringence_at_589_nm": 0.359, "abbe_number": null, "onset_of_direct_absorption_at_1_per_μm_eV": 1.62, "onset_above_band_gap_eV": 0.32, "onset_of_direct_absorption_at_10_per_μm_eV": 1.82, "direct_absorption_at_589_nm_per_μm": 80, "efficiency_of_an_ideal_solar_cell_0.5_μm_thick_by_direct_absorption_percent": 23.7}, "structure": {"cell": {"a": 8.264, "b": 4.138, "c": 12.399, "beta": 109.48}, "sites": [["Ta", "1a", 0, 0, 0], ["Ta", "1a", 0.2499, 0, 0.4986], ["Ta", "1a", 0.5015, 0, 0.0013], ["Ta", "1b", 0.1244, 0.5, 0.7484], ["V", "1a", 0.7506, 0, 0.5003], ["V", "1b", 0.3761, 0.5, 0.2515], ["V", "1b", 0.6264, 0.5, 0.7505], ["V", "1b", 0.8757, 0.5, 0.25], ["Co", "1a", 0.0584, 0, 0.6222], ["Co", "1a", 0.3155, 0, 0.1282], ["Co", "1a", 0.565, 0, 0.6241], ["Co", "1a", 0.8138, 0, 0.1286], ["Co", "1b", 0.1881, 0.5, 0.3726], ["Co", "1b", 0.4403, 0.5, 0.8738], ["Co", "1b", 0.6861, 0.5, 0.3746], ["Co", "1b", 0.9342, 0.5, 0.8737], ["Sn", "1a", 0.1256, 0, 0.2498], ["Sn", "1a", 0.3798, 0, 0.7487], ["Sn", "1a", 0.6273, 0, 0.2542], ["Sn", "1a", 0.8697, 0, 0.7475], ["Sn", "1b", 0.2518, 0.5, 0.0027], ["Sn", "1b", 0.5053, 0.5, 0.5003], ["Sn", "1b", 0.7513, 0.5, 0.002], ["Sn", "1b", 0.9936, 0.5, 0.4955]], "relaxed_in": "r²SCAN", "starting_structure": "a calculated one from the Open Quantum Materials Database"}, "ground_state": {"method": "r²SCAN", "program": "dft", "energy_above_hull_meV_per_atom": 15, "magnetic_order": "none"}, "notes_on_the_results": {"notes": ["Every transition is moved up by 0.36 eV, which makes the least direct gap 1.42 eV, as in HSE06. The band gap in HSE06 is 1.30 eV, and without phonons nothing is absorbed between the two.", "The transition across r²SCAN's least direct gap, at the zone-boundary point k = (0, 0.5, 0.5), is weak: its Kane energy 2|p|²/m is 0.03 eV, as a mean over polarisations. That is summed over the 2 transitions within about 0.03 eV of the lowest. The first transition at that point whose mean Kane energy is 1 eV or more lies 0.54 eV higher.", "The polarisations' onsets lie close together: their spread, from where one reaches 1 per μm to where all do, is 0.06 eV.", "Up to 8 eV, the mean ε₂, smoothed by 0.1 eV, has a peak of 47 at 2.2 eV.", "Light of 589 nm lies above the direct gap, so the index there is the real part of a complex one, which we haven't tested and which can change fast with the wavelength. The mean index doesn't rise from 656 nm to 486, where it is 7.49 and 3.90, so it has no Abbe number.", "Sunlight (AM1.5G) offers 35.8 mA/cm² above the band gap of 1.30 eV, of which a film 500 nm thick on a mirror, with no reflection at its front, absorbs 25.8 by direct transitions. With only the radiative loss of a perfect absorber with that gap, a film's efficiency would be 23.7%."]}, "run_times": {"this_property": ["HSE06 single point with band energies (24 atoms, 50 k-points, bands at 7 k-points): 1.7 min on 32 vCPUs (AMD EPYC).", "r²SCAN single point with independent-particle optics (24 atoms, 48 k-points, 24-point k-mesh for the optics, 337 bands, k·p interpolation between the k-points): 7.9 min on 4 vCPUs (AMD EPYC).", "r²SCAN single point with independent-particle optics (24 atoms, 48 k-points, 1 k-point for the optics, 113 empty bands): 4.0 min on 4 vCPUs (AMD EPYC).", "Together these used 1.7 vCPU-hours."]}}